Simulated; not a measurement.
{"formula": "ZnMnCr2O6", "space_group": "R3", "property": "magnetic ground state among collinear orders", "method": {"name": "r²SCAN+U (U = 1.7 eV on Mn and 1 eV on Cr)", "program": "dft", "known_error": "On oxides and halides with a U in our tests, it told rightly whether a magnet has a net moment or is an antiferromagnet in 158 of 184, missed measured ordered moments by 0.3 μB on average, and gave an order to 10 of 11 that really have none. Its competing phases and elements may have used one too. Put on one zero, their energies agreed within 0.13 meV per atom in nine of ten, but about one magnetic run in fifty ended in another state."}, "notes": ["The moments are spins alone, and a site's is that within a sphere whose radius is about 0.4 of its atom's shortest bond.", "A label such as Cr1 counts that element's sites, in the structure's order.", "In our tests on oxides, the gap in r²SCAN with a U missed measured ones by 0.5 eV on average, and was about as often too wide as too narrow."], "caution": "Some of these results are doubtful; see the notes after them.", "values": {"magnetic_order": "ferromagnetic", "kind_of_order_is_decided_in_this_method": true, "net_moment_μB_per_formula_unit": 9.0, "magnetisation_T": 1.07, "site_moments_μB": {"Mn": 2.79, "Cr1": 2.44, "Cr2": 2.43}, "list_of_orders": [{"order": "parallel spins", "energy_meV_per_magnetic_atom": 0}, {"order": "spins opposed in all of the Cr1–Mn pairs at 2.68 Å, none of the Cr2–Mn pairs at 2.90 Å, none of the Cr1–Mn pairs at 3.42 Å, none of the Cr1–Cr2 pairs at 3.60 Å and all at 3.73 Å", "energy_meV_per_magnetic_atom": 7.8}, {"order": "spins opposed in none of the Cr1–Mn pairs at 2.68 Å, 1/3 of the Cr2–Mn pairs at 2.90 Å, 1/3 of the Cr1–Mn pairs at 3.42 Å, 1/3 of the Cr1–Cr2 pairs at 3.60 Å and 1/3 at 3.73 Å", "energy_meV_per_magnetic_atom": 12.2}, {"order": "Cr opposed to Mn (spins opposed in all of the Cr1–Mn pairs at 2.68 Å, all of the Cr2–Mn pairs at 2.90 Å, all of the Cr1–Mn pairs at 3.42 Å, none of the Cr1–Cr2 pairs at 3.60 Å and none at 3.73 Å)", "energy_meV_per_magnetic_atom": 27}]}, "structure": {"cell": {"a": 4.999, "c": 13.525}, "sites": [["Zn", "3a", 0, 0, 0], ["Mn", "3a", 0, 0, 0.4803], ["Cr", "3a", 0, 0, 0.2822], ["Cr", "3a", 0, 0, 0.7903], ["O", "9b", 0.0161, 0.2998, 0.3861], ["O", "9b", 0.0205, 0.674, 0.5468]], "relaxed_in": "r²SCAN+U (U = 1.7 eV on Mn and 1 eV on Cr)", "starting_structure": "a calculated one from the Alexandria database"}, "ground_state": {"method": "r²SCAN+U", "program": "dft", "energy_above_hull_meV_per_atom": 48}, "notes_on_the_results": {"notes": ["By their coarse meshes of k-points, the list's energies can be several meV off.", "This is the lowest state found from 18 collinear starts. The list's distances and energies, per Mn or Cr atom, are from rougher runs with fewer k-points, on the structure relaxed from parallel spins. With the two compared states relaxed and with the full k-points, the best other state lies 7.0 meV per Mn or Cr atom higher. The list leaves out further states, from +15.5 up."]}}